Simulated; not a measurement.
{"formula": "Y3ZrCo8", "space_group": "R3m", "property": "Bader charges", "method": {"name": "r²SCAN, with Bader's analysis of the density", "program": "our DFT code", "known_error": "In our tests on over 100 crystals, our DFT code's and VASP's mean charges of an element differed by 0.01 e in the median, and by about 0.3 e at most, in perchlorates, where our DFT code's match a calculation with all the electrons."}, "notes": ["Sites are numbered by element in the order of the structure's list, and are given only where an element's atoms differ by 0.05 e or more.", "A Bader charge is not an oxidation state: in a salt it's usually smaller, and in an alloy it also counts how the atoms share the space.", "Our own script averages the atoms' charges, and gives any maximum of the density on a bond between two like atoms of a non-metal or metalloid to those atoms.", "Electrons between the atoms, as in an electride, count as an atom's unless the density has a maximum there.", "The remaining notes are on the crystal's structure and ground state.", "r²SCAN puts the magnetic metals Cr, Fe and Co too low in energy beside many of their compounds, so one that has been made can seem unstable, most of all where that element is among its competing phases.", "r²SCAN can give a metal moments that are too large, or that the real one lacks, and can choose the wrong order."], "structure": {"cell": {"a": 5.032, "c": 24.563}, "sites": [["Y", "3a", 0, 0, 0], ["Y", "3a", 0, 0, 0.1255], ["Y", "3a", 0, 0, 0.4998], ["Zr", "3a", 0, 0, 0.6245], ["Co", "3a", 0, 0, 0.3121], ["Co", "3a", 0, 0, 0.8121], ["Co", "9b", 0.1654, 0.8346, 0.8977], ["Co", "9b", 0.1683, 0.8317, 0.3937]], "relaxed_in": "r²SCAN", "starting_structure": "a calculated one from the Alexandria database"}, "values": {"mean_charges_e": {"Y": 1.45, "Zr": 1.36, "Co": -0.71}, "charges_of_unlike_sites_e": {"Co1": -0.67, "Co2": -0.74, "Co3": -0.72, "Co4": -0.72}, "mean_basin_volumes_Å3": {"Y": 14.2, "Zr": 14.7, "Co": 15.3}}, "ground_state": {"method": "r²SCAN", "program": "our DFT code", "energy_above_hull_meV_per_atom": 65, "magnetic_order": "ferrimagnetic"}, "run_times": {"this_property": ["Our DFT code, r²SCAN single point with Bader charges (12 atoms, 500 k-points, spin-polarised): 59 s on 16 vCPUs (AMD EPYC)."]}}